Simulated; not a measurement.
{"material": "amorphous SiO₂/largely crystalline HfO₂ with an oxide layer of 50% Ba and 50% Mg, at 10.9×10¹⁴ cations/cm²", "family": "thinner and thicker dipole layers between amorphous silica and largely crystalline hafnia", "design": {"dopant": "Ba", "codopant": "Mg", "share": 50, "cations": 12}, "added_cations_1e14_per_cm2": {"Ba": 5.44, "Mg": 5.44}, "method": "Learned potentials made this structure. NEP89 quenched the two films, and PET-MAD relaxed them, and then, with every mass set to 25 u, melted the middle of the stack at 5000 K, held it at 3200 K for 4.5 ps, cooled it to 1400 K in 9 ps and then to 100 K, and relaxed it. r²SCAN at 500 eV (PAW, Γ point, dipole correction) then relaxed it for up to 12 steps, towards 0.12 eV/Å. Atoms tagged 0 stayed where the potentials put them, and those tagged 2 moved as one body. The undoped stacks' and crystalline oxides' values were calculated beforehand in the DFT code, with the same PAW files. A threshold shift is the vacuum step of a blank, which is the same stack with a layer of HfO₂, less this stack's. The blank's layer has as many cations as this one. What HSE06 adds to the blank is taken from a blank with eight. No cell was tested for whether bonds still join the silica to the hafnia.", "check_against_measurements": "At this dose the method failed its check. With La, Al and Y, mean shifts from the blank were 0.37 V off, where predicting no shift gives 0.29, though the three came out in the measured order. From the stack with no layer, which wasn't the check's zero, they were 0.20 V off. The measured values were interpolated or scaled from other doses, and the other elements and quantities are unchecked at this one. No measured shift was compared for Ba. Measured with Mg alone, in other stacks: −0.2 V (Ritzenthaler et al., ICICDT 2015) and −0.5 V (Sato et al., VLSI Symposium 2008), both at unknown doses.", "limits": "There is no silicon channel, gate metal or fixed charge, and the layer was put at the interface by hand. The potentials have no explicit long-range electrostatics. PET-MAD's energies favour large dipoles more than r²SCAN's do, so it probably exaggerates differences between layers. The slab's free faces can set its gap. The melt's height is fixed by an assumed volume for each oxide, which the added thickness mostly repeats.", "note": "This is one small glass. Its step scatters from glass to glass by 0.6 to 1.2 V, depending on the layer, so only the mean of many is a prediction. A state's shares are as the DFT code divides it among the atoms, and another division would give other shares.", "zero_of_the_shifts": "The blank only adds HfO₂ to HfO₂, which should shift nothing, yet its vacuum step lies 0.41 ± 0.05 V from that of the stack with no layer, for an unknown cause. So the zero of these shifts is unsure by about that much, and those from the blank were mostly more negative than the measured ones.", "threshold_shift_of_all_cells_V": {"mean": -1.386, "standard_error": 0.094, "cells": 127, "mean_from_the_stack_with_no_layer": -0.976}, "r2SCAN": {"vacuum_step_hafnia_less_silica_eV": -0.197, "slab_gap_eV": 3.68, "highest_filled_state_shares": {"O": 0.91, "Si": 0.0, "Hf": 0.01, "Mg": 0.04, "Ba": 0.04}, "lowest_empty_state_shares": {"O": 0.66, "Si": 0.15, "Hf": 0.02, "Mg": 0.11, "Ba": 0.07}, "threshold_shift_V": -2.594, "largest_force_left_eV_per_angstrom": 0.106, "dopants": {"Ba": {"effective_coordination_number": 6.07, "oxygen_bond_angstrom": 2.721, "share_of_its_oxygens_on_Si": 0.42, "share_of_its_oxygens_on_Hf": 0.65}, "Mg": {"effective_coordination_number": 3.83, "oxygen_bond_angstrom": 1.989, "share_of_its_oxygens_on_Si": 0.7, "share_of_its_oxygens_on_Hf": 0.25}}, "Si_O_Si_bridges": 40, "oxygens_on_one_Si": 16, "O_O_bonds": 0}, "structure_from_the_learned_potentials": {"cell_angstrom": [10.5, 10.5, 30.0], "elements": "O O O O O O Si O O O O Si O Si O O O O O O Si Si O O O Si O O Si Si O O Si O O O Si Si O O O Si O Si O Si O O O O O Si Si Si O O Si Si O Si O Si O Si O O O Si O O O Si O Hf Hf O O Hf O Hf Hf O O Hf O O Hf O O O O O Hf Hf Hf O O O O O O Hf O Hf O O O Hf O Hf O Hf Hf Hf O O Hf O O O O O O Hf O O O O O O O O Hf O O O Hf Hf O O Hf Hf O O Mg Ba Ba Ba Ba Mg O O O O Mg O O O O Ba O Mg Mg O Ba Mg O O", "tags": "011100101001001010101011100101000010110010110100011001110010010011011101122211221122222221111111222122221222111221111121211112221121122121222111111111111111111111111111", "positions_angstrom": [[5.513, 0.102, 5.538], [9.905, 0.699, 9.939], [0.285, 6.202, 12.695], [6.596, 7.136, 10.193], [1.048, 9.253, 6.301], [4.401, 6.578, 8.426], [4.338, 3.749, 9.674], [0.268, 1.223, 5.497], [6.789, 2.428, 12.288], [9.171, 1.807, 7.483], [7.974, 6.078, 5.369], [3.785, 9.983, 17.393], [6.774, 4.021, 6.347], [9.333, 6.546, 8.11], [6.457, 0.094, 10.059], [2.059, 8.61, 8.615], [8.381, 0.399, 12.464], [5.366, 3.629, 8.428], [9.15, 6.651, 9.761], [2.837, 3.448, 8.988], [5.298, 7.58, 9.329], [8.251, 4.642, 6.147], [4.467, 5.14, 10.551], [6.903, 9.026, 13.607], [4.11, 3.343, 15.831], [6.03, 10.327, 8.552], [4.247, 4.987, 6.384], [4.664, 2.626, 10.807], [10.263, 1.562, 8.635], [2.578, 8.609, 10.143], [8.074, 7.434, 7.556], [4.642, 2.486, 6.13], [9.298, 1.867, 5.863], [9.106, 3.44, 5.425], [9.407, 2.894, 12.708], [2.879, 0.58, 6.037], [5.185, 2.766, 12.36], [1.451, 6.106, 11.648], [4.71, 0.629, 8.011], [7.489, 8.835, 5.442], [1.326, 2.666, 11.28], [4.408, 0.924, 6.421], [1.697, 7.598, 11.039], [0.549, 2.476, 12.817], [7.22, 0.104, 7.498], [4.387, 5.59, 12.159], [5.75, 8.758, 8.315], [9.016, 5.047, 7.536], [2.831, 7.26, 6.481], [1.229, 3.417, 13.9], [2.546, 10.039, 10.83], [1.318, 0.357, 6.417], [1.547, 7.996, 7.208], [1.453, 3.605, 9.904], [9.493, 8.943, 14.094], [1.243, 5.127, 10.355], [7.268, 7.373, 6.122], [4.265, 6.544, 6.804], [4.302, 1.768, 13.252], [5.257, 3.793, 6.816], [1.049, 0.831, 7.954], [8.06, 7.054, 10.951], [5.643, 7.14, 6.162], [7.098, 10.354, 5.886], [2.792, 5.657, 12.453], [4.164, 8.194, 10.324], [0.276, 7.023, 7.49], [8.092, 1.914, 13.136], [5.059, 6.913, 12.712], [0.226, 3.068, 9.029], [8.124, 0.929, 5.225], [8.388, 9.304, 13.054], [9.325, 4.769, 15.255], [0.425, 1.821, 24.344], [0.426, 7.076, 24.343], [5.678, 2.974, 24.766], [9.558, 4.809, 20.972], [5.608, 7.245, 17.375], [9.18, 8.226, 24.767], [9.177, 9.661, 23.239], [0.453, 3.786, 19.683], [8.628, 7.294, 20.434], [2.171, 8.224, 24.769], [7.425, 7.077, 24.348], [7.425, 0.572, 22.758], [3.925, 0.572, 22.756], [2.176, 4.41, 23.246], [5.676, 8.225, 24.775], [9.176, 5.783, 24.716], [9.63, 3.761, 18.194], [1.563, 1.967, 18.87], [2.126, 7.241, 21.114], [7.439, 9.232, 20.234], [0.944, 0.63, 17.446], [8.588, 2.022, 18.559], [6.956, 8.525, 18.442], [7.429, 3.298, 22.951], [3.926, 5.823, 22.761], [0.429, 5.815, 22.763], [0.42, 9.87, 18.907], [0.427, 3.289, 22.954], [3.925, 7.074, 24.347], [5.673, 0.534, 24.713], [2.175, 9.659, 23.238], [9.928, 2.085, 20.281], [0.426, 8.539, 22.945], [2.178, 5.782, 24.717], [5.677, 4.414, 23.242], [6.73, 6.86, 15.805], [3.168, 2.913, 17.446], [5.687, 4.412, 21.086], [5.675, 9.662, 23.244], [9.18, 4.412, 23.245], [7.031, 5.934, 20.486], [5.466, 7.04, 20.821], [7.549, 0.544, 19.52], [2.282, 6.252, 17.608], [6.906, 2.475, 17.787], [2.174, 2.971, 24.774], [1.68, 2.041, 16.125], [3.926, 3.297, 22.957], [3.723, 9.374, 18.891], [2.225, 9.897, 21.146], [3.704, 8.423, 20.594], [0.695, 5.933, 19.195], [9.175, 0.531, 24.711], [3.927, 8.545, 22.958], [0.425, 0.565, 22.76], [3.89, 3.923, 19.04], [6.656, 5.8, 18.537], [7.425, 5.824, 22.763], [9.321, 9.722, 21.142], [0.434, 0.306, 20.606], [9.176, 2.973, 24.771], [5.674, 5.783, 24.716], [5.602, 9.61, 21.082], [7.426, 1.828, 24.34], [0.131, 6.699, 20.91], [7.425, 8.546, 22.957], [2.174, 0.529, 24.71], [3.925, 1.824, 24.342], [3.846, 5.286, 20.527], [2.101, 4.365, 21.068], [1.687, 4.391, 17.271], [2.94, 2.522, 14.535], [7.172, 10.401, 16.293], [9.156, 6.397, 17.255], [5.157, 1.658, 20.241], [6.58, 3.993, 15.897], [6.6, 7.089, 13.848], [1.002, 7.224, 16.57], [7.958, 6.228, 12.341], [2.338, 9.873, 16.629], [5.044, 4.29, 12.93], [0.376, 3.679, 15.846], [7.765, 1.841, 14.661], [3.645, 6.768, 19.15], [4.12, 1.066, 17.642], [8.465, 8.631, 11.453], [1.368, 8.284, 14.427], [0.732, 0.902, 12.968], [9.374, 5.134, 13.378], [1.049, 0.598, 11.1], [9.506, 1.0, 17.121], [4.928, 9.952, 12.177], [8.279, 10.431, 10.529], [3.962, 6.418, 16.585], [4.921, 9.145, 16.596]]}, "structure_after_r2SCAN": {"cell_angstrom": [10.5, 10.5, 30.0], "elements": "O O O O O O Si O O O O Si O Si O O O O O O Si Si O O O Si O O Si Si O O Si O O O Si Si O O O Si O Si O Si O O O O O Si Si Si O O Si Si O Si O Si O Si O O O Si O O O Si O Hf Hf O O Hf O Hf Hf O O Hf O O Hf O O O O O Hf Hf Hf O O O O O O Hf O Hf O O O Hf O Hf O Hf Hf Hf O O Hf O O O O O O Hf O O O O O O O O Hf O O O Hf Hf O O Hf Hf O O Mg Ba Ba Ba Ba Mg O O O O Mg O O O O Ba O Mg Mg O Ba Mg O O", "tags": "011100101001001010101011100101000010110010110100011001110010010011011101122211221122222221111111222122221222111221111121211112221121122121222111111111111111111111111111", "positions_angstrom": [[5.513, 0.102, 5.538], [9.914, 0.709, 9.943], [0.188, 6.054, 12.481], [6.594, 7.124, 10.159], [1.048, 9.253, 6.301], [4.401, 6.578, 8.426], [4.329, 3.722, 9.659], [0.268, 1.223, 5.497], [6.743, 2.319, 12.222], [9.171, 1.807, 7.483], [7.974, 6.078, 5.369], [3.732, 9.572, 16.891], [6.774, 4.021, 6.347], [9.333, 6.546, 8.11], [6.452, 0.078, 10.062], [2.059, 8.61, 8.615], [8.43, 0.334, 12.451], [5.366, 3.629, 8.428], [9.155, 6.621, 9.74], [2.837, 3.448, 8.988], [5.293, 7.586, 9.325], [8.251, 4.642, 6.147], [4.46, 5.113, 10.515], [7.052, 8.902, 13.582], [4.008, 3.079, 15.701], [6.03, 10.327, 8.552], [4.247, 4.987, 6.384], [4.634, 2.577, 10.756], [10.263, 1.562, 8.635], [2.577, 8.618, 10.144], [8.074, 7.434, 7.556], [4.642, 2.486, 6.13], [9.298, 1.867, 5.863], [9.106, 3.44, 5.425], [9.328, 2.857, 12.618], [2.879, 0.58, 6.037], [5.147, 2.683, 12.306], [1.402, 6.062, 11.499], [4.71, 0.629, 8.011], [7.489, 8.835, 5.442], [1.286, 2.776, 11.251], [4.408, 0.924, 6.421], [1.698, 7.597, 11.036], [0.48, 2.552, 12.772], [7.22, 0.104, 7.498], [4.323, 5.518, 12.117], [5.75, 8.758, 8.315], [9.016, 5.047, 7.536], [2.831, 7.26, 6.481], [1.105, 3.491, 13.885], [2.542, 10.039, 10.844], [1.318, 0.357, 6.417], [1.547, 7.996, 7.208], [1.437, 3.637, 9.839], [9.744, 8.828, 13.891], [1.253, 5.198, 10.133], [7.268, 7.373, 6.122], [4.265, 6.544, 6.804], [4.248, 1.677, 13.167], [5.257, 3.793, 6.816], [1.049, 0.831, 7.954], [8.06, 7.037, 10.908], [5.643, 7.14, 6.162], [7.098, 10.354, 5.886], [2.712, 5.567, 12.349], [4.161, 8.203, 10.315], [0.276, 7.023, 7.49], [8.056, 1.842, 13.084], [4.952, 6.868, 12.661], [0.22, 3.076, 8.975], [8.124, 0.929, 5.225], [8.522, 9.219, 13.005], [9.118, 4.635, 15.124], [0.439, 1.489, 23.861], [0.44, 6.744, 23.859], [5.692, 2.642, 24.283], [9.481, 4.565, 20.509], [5.401, 7.03, 17.088], [9.194, 7.893, 24.284], [9.191, 9.329, 22.755], [0.414, 3.58, 19.28], [8.564, 7.01, 19.916], [2.185, 7.891, 24.285], [7.439, 6.745, 23.864], [7.439, 0.24, 22.275], [3.939, 0.239, 22.272], [2.19, 4.078, 22.762], [5.69, 7.893, 24.292], [9.19, 5.451, 24.233], [9.657, 3.456, 17.724], [1.487, 1.41, 18.539], [2.074, 7.021, 20.68], [7.453, 8.887, 19.817], [0.801, 0.259, 16.977], [8.604, 1.761, 18.251], [6.866, 8.27, 18.01], [7.443, 2.966, 22.468], [3.94, 5.491, 22.277], [0.443, 5.482, 22.28], [0.336, 9.478, 18.445], [0.441, 2.956, 22.47], [3.939, 6.742, 23.864], [5.687, 0.202, 24.229], [2.189, 9.326, 22.754], [9.903, 1.848, 19.904], [0.44, 8.206, 22.461], [2.192, 5.449, 24.234], [5.691, 4.082, 22.758], [6.588, 6.604, 15.583], [3.12, 2.432, 17.259], [5.774, 4.051, 20.656], [5.689, 9.33, 22.76], [9.194, 4.08, 22.761], [7.054, 5.581, 20.037], [5.469, 6.687, 20.384], [7.623, 0.16, 19.048], [2.173, 5.899, 17.288], [6.85, 2.332, 17.776], [2.188, 2.638, 24.29], [1.593, 1.786, 15.883], [3.94, 2.964, 22.473], [3.854, 8.663, 18.239], [2.286, 9.599, 20.617], [3.719, 8.032, 20.151], [0.568, 5.768, 18.801], [9.189, 0.199, 24.228], [3.941, 8.213, 22.475], [0.439, 0.232, 22.276], [3.989, 3.343, 18.8], [6.532, 5.521, 18.129], [7.439, 5.492, 22.28], [9.384, 9.365, 20.674], [0.516, 0.026, 20.094], [9.19, 2.641, 24.288], [5.688, 5.451, 24.232], [5.594, 9.269, 20.608], [7.44, 1.496, 23.857], [0.088, 6.529, 20.514], [7.439, 8.213, 22.473], [2.188, 0.197, 24.226], [3.939, 1.492, 23.858], [3.914, 4.828, 20.108], [2.078, 4.067, 20.586], [1.677, 3.981, 17.341], [2.785, 2.409, 14.365], [6.93, 10.318, 16.186], [8.985, 6.474, 16.937], [5.374, 1.375, 19.938], [6.48, 3.866, 15.826], [6.568, 6.989, 13.711], [0.878, 6.717, 16.142], [7.9, 6.185, 12.266], [2.254, 9.522, 16.202], [4.99, 4.213, 12.872], [0.118, 3.518, 15.839], [7.694, 1.77, 14.597], [3.62, 6.263, 18.771], [4.124, 0.596, 17.309], [8.5, 8.596, 11.377], [1.655, 7.848, 14.194], [0.784, 1.006, 12.959], [9.289, 5.069, 13.295], [1.067, 0.627, 11.121], [9.397, 0.748, 16.73], [4.948, 9.832, 12.279], [8.28, 10.418, 10.517], [3.764, 6.244, 16.173], [4.819, 8.875, 15.908]]}, "run_times": ["melt and quench of 2 cells with the learned potential PET-MAD, 64 runs (168 atoms): 2,081 to 5,093 s each on 4 vCPUs (AMD EPYC, Intel Xeon).", "r²SCAN relaxation, 127 runs (168 atoms): 87 to 958 s each on 16 vCPUs (AMD EPYC, Intel Xeon).", "HSE06 single point, 4 runs (168 atoms): 447 to 773 s each on 16 vCPUs (AMD EPYC, Intel Xeon)."]}